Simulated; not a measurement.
{"formula": "CsKMgH4", "space_group": "Cmcm", "property": "refractive index and optical absorption", "method": {"name": "r²SCAN by independent particles, moved to HSE06's gap, without excitons, local fields, phonons or spin–orbit coupling", "program": "dft", "known_error": "In our tests on 54 crystals with direct gaps over 1.2 eV, it missed the refractive index measured below the gap by 3% on average, while Abbe numbers were about a quarter too high, and absorption near the edge was often only half the measured."}, "notes": ["The onsets share the error of HSE06's gap. In our tests on 150 semiconductors to which it gave 1 to 4 eV, HSE06 missed the measured gap by 0.3 eV on average, and was up to about 1 eV too narrow in ionic ones.", "Coordinates of k are in the reciprocal axes of the conventional cell.", "The remaining notes are on the crystal's structure and ground state.", "The gap in r²SCAN is typically 20 to 30% too narrow, by our tests."], "structure": {"cell": {"a": 5.906, "b": 14.502, "c": 5.89}, "sites": [["Cs", "4c", 0, 0.096, 0.25], ["K", "4c", 0, 0.3788, 0.25], ["Mg", "4c", 0, 0.749, 0.25], ["H", "4c", 0, 0.6117, 0.25], ["H", "4c", 0, 0.8823, 0.25], ["H", "8d", 0.25, 0.25, 0]], "relaxed_in": "r²SCAN", "starting_structure": "a calculated one from the Alexandria database"}, "values": {"refractive_index_at_long_wavelengths": 1.76, "electronic_permittivity": 3.09, "refractive_index_at_589_nm": 1.81, "refractive_index_at_589_nm_by_polarisation": {"along a": 1.8, "along b": 1.81, "along c": 1.81}, "birefringence_at_long_wavelengths": 0.006, "birefringence_at_589_nm": 0.007, "abbe_number": 21, "onset_of_direct_absorption_at_1_per_μm_eV": 4.2, "onset_above_band_gap_eV": 0.24, "onset_of_direct_absorption_at_10_per_μm_eV": 4.4, "direct_absorption_at_589_nm_per_μm": 0, "efficiency_of_an_ideal_solar_cell_0.5_μm_thick_by_direct_absorption_percent": 0.0}, "ground_state": {"method": "r²SCAN", "program": "dft", "energy_above_hull_meV_per_atom": 21, "magnetic_order": "none"}, "notes_on_the_results": {"notes": ["Every transition is moved up by 0.54 eV, which makes the least direct gap 4.19 eV, as in HSE06. The band gap in HSE06 is 3.97 eV, and without phonons nothing is absorbed between the two.", "The transition across r²SCAN's least direct gap, at a point near k = (0.51, 0, 0.48), is weak: its Kane energy 2|p|²/m is 0.60 eV, as a mean over polarisations (0.07 along a, 1.7 along b and 0.07 along c). Several states lie at each end, and the Kane energy is summed over those at one end. The first transition at that point whose mean Kane energy is 1 eV or more lies 0.74 eV higher.", "Some polarisation reaches 1 per μm at 4.19 eV, and at 4.33 eV all of them do, a spread of 0.13 eV. By axis, it is first reached at 4.28 eV along a, 4.19 eV along b and 4.33 eV along c.", "Up to 11 eV, the mean ε₂, smoothed by 0.1 eV, has a peak of 5.0 at 7.2 eV."]}, "run_times": {"this_property": ["HSE06 single point with band energies (14 atoms, 24 k-points, bands at 8 k-points): 20 s on 16 vCPUs (Intel Xeon).", "r²SCAN single point with independent-particle optics (14 atoms, 64 k-points, 32-point k-mesh for the optics, 83 bands, k·p interpolation between the k-points): 58 s on 4 vCPUs (Intel Xeon).", "r²SCAN single point with independent-particle optics (14 atoms, 64 k-points, 1 k-point for the optics, 28 empty bands): 27 s on 4 vCPUs (Intel Xeon).", "Together these used 11 vCPU-minutes."]}}